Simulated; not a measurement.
{"property": "hyperfine couplings of a paramagnetic defect, as ESR and ENDOR would see them", "host": "diamond", "formula": "C", "defect": "N on a site of C next to a vacancy of C", "symbol": "N_C–v_C", "charge": -1, "spin_S": "1", "method": "Every coupling is calculated by DFT, and not measured, in the plane-wave PAW program VASP 6.6.1 (a patched build), with the tensors as in Szász, Hornos, Marsman and Gali (Phys. Rev. B 88, 075202). Each is under its method's name: the screened hybrid HSE06; DD-PBE0, an unscreened hybrid with a share of 1/ε∞ = 0.173 of exact exchange (with ε∞ from r²SCAN in our DFT code); the meta-GGA r²SCAN; or the GGA PBEsol. With less exact exchange a trapped carrier tends to spread further. The cell has 216 sites, on r²SCAN's lattice from our DFT code, with the Γ point alone, a cutoff of 400 eV and the PAW files C and N. The starting structure and the spin came from an earlier search over sites, shapes and spins, in r²SCAN and HSE06 in our DFT code. HSE06 relaxed it at that spin, aiming at forces under 0.05 eV/Å. Each method was then made self-consistent at that one structure and spin, from HSE06's orbitals. The contact term includes VASP's perturbative term for the core's polarisation at C and N, which VASP finds with a GGA's potential in every method. The calculation is scalar-relativistic, with no spin–orbit coupling, and so has no g shift and no orbital term. It has no vibrations either. Nuclear spins, moments and abundances are from EasySpin's table, after Stone (IAEA INDC(NDS)-0658 and 0650).", "lab_check": "For nuclei other than transition-metal guests' own, the method passed its check against 73 measured couplings of 45 centres: HSE06's median error in a coupling's size was 7%, with 65 within 30%. DD-PBE0's was 7%, r²SCAN's 10% and PBEsol's 19%. HSE06's median error in 16 measured quadrupole couplings' sizes was 8%, and 58 of 71 centres had the point group of their source's model. Signs weren't checked, and many of the measured values were read from abstracts or from others' tables. Another 8 measured centres have no finished calculation.", "known_error": "In tests in HSE06 on a few centres, the largest coupling of the atom with the most spin changed by up to 7% in a cell twice as large (5 centres, in SiC, AlN, Si₃N₄ and HfO₂), by up to 3% with a higher cutoff and finer grids (9 centres), and by under 1% when relaxed further (10). In the first two of those tests, weaker couplings changed by up to 11% and 6%. All of those were at the Γ point. For five more centres in smaller cells of InGaZnO₄, In₂O₃ and ZnO, three of them at a mean-value point, the higher cutoff and finer grids changed none by over 4%. In narrower gaps the spin reaches further, and the errors are larger: for Se⁺ in Si, in PBEsol, 512 sites on a mesh changed the nearest Si's coupling by about 20%, and a weaker one by over a factor of two. Each PAW file was tested on a few small radicals or free ions, against all-electron X2C in PySCF in the same functional, with the coupling's operator by our own code. Each isotope below has VASP's error in a for the worst test with s-like spin, and for the worst with pure p or d spin, whose a comes from polarisation alone, where there was such a test. Those errors are percentages of the all-electron HSE06 value, and a positive one lies on the side away from zero. With p or d spin, much of r²SCAN's and PBEsol's difference from HSE06 in a is this error in the core's treatment, so b and the atoms' spins compare the functionals more fairly. The field gradients weren't tested in that way. Quadrupole couplings of B, Zn, Ga, Ge and In may be somewhat off. Searching 61 defects again, with three times the random moves, found a lower state at 7 of their 183 stable charges (4%).", "definitions": "Couplings are for H = S·A·I, with the state's whole spin S, and include the sign of the isotope's magnetic moment. The isotropic part a is the contact term. The axial part b is half of the dipolar principal value of largest size, so an axial tensor has a + 2b along its axis and a − b across it. At g = 2, 28.0 MHz splits a line by 1 mT. Vzz is the electric field gradient's principal value of largest size, and η is |Vxx − Vyy|/|Vzz|. In the methods other than HSE06, b and Vzz are from the principal values whose axes lie nearest to HSE06's. An atom's spin is the net spin, in electrons, of all the space that is nearer to it than to any other atom, so a vacancy's is shared among its neighbours. The parts by angular momentum are those within its PAW sphere, which misses much of a diffuse orbital and can take in some of a neighbour's. Places are in Å from the defect's middle. They and the axes are in the Cartesian frame of the primitive cell below. A small v is a vacancy.", "structure_in_HSE06": {"in_words": "One N lies on a 4-fold site of C, with 3 C at 1.47 Å. A 4-fold site of C is empty, 1.70 Å from the N.", "atoms_as_element_x_y_z_spin": ["N -0.49 0.49 -0.49 0.01", "C -1.29 -0.45 -1.29 0.00", "C 0.45 1.29 -1.29 0.00", "C -1.29 1.29 0.45 0.00", "C 1.44 -1.44 -0.43 0.52", "C 1.44 0.43 1.44 0.52", "C -0.43 -1.44 1.44 0.52"]}, "spin_on_all_atoms_by_element": {"HSE06": {"C": 1.99, "N": 0.01}, "DD-PBE0": {"C": 1.99, "N": 0.01}, "r²SCAN": {"C": 1.99, "N": 0.01}, "PBEsol": {"C": 1.99, "N": 0.01}}, "isotopes": {"¹⁴N": {"I": "1", "γ/2π_MHz/T": 3.078, "Q_barn": 0.02044, "natural_abundance_percent": 99.632, "tests_on_radicals": {"with s-like spin": {"all_electron_a_in_HSE06_MHz": 127, "VASP's_error_percent": {"HSE06": 2, "r²SCAN": 13, "PBEsol": 5}}, "with pure p spin": {"all_electron_a_in_HSE06_MHz": 26.2, "VASP's_error_percent": {"HSE06": 6, "r²SCAN": 67, "PBEsol": 22}}, "VASP's_error_in_b_in_HSE06_percent": 3}}, "¹³C": {"I": "1/2", "γ/2π_MHz/T": 10.708, "natural_abundance_percent": 1.07, "tests_on_radicals": {"with s-like spin": {"all_electron_a_in_HSE06_MHz": 288, "VASP's_error_percent": {"HSE06": 1, "r²SCAN": 9, "PBEsol": 5}}, "with pure p spin": {"all_electron_a_in_HSE06_MHz": 83.2, "VASP's_error_percent": {"HSE06": 5, "r²SCAN": 40, "PBEsol": 19}}, "VASP's_error_in_b_in_HSE06_percent": 3}}}, "about_the_shells": "No symmetry was imposed on the runs. The approximate point group has those of the crystal's operations that keep the nearby atoms within 0.07 Å (0.2 Å in a flexible network, if its bonds match), and the main spins and their couplings within 15%, in HSE06 or on a mesh if one was run. Spins and tensors are averaged over it, since the supercell and its k-point often have less symmetry than the defect. Where they split like nuclei by more than that, the group found is too low. A shell is the nuclei of one element that lie about as far from the defect's middle and whose principal values match within about 5% of the largest, by symmetry or by chance. Its values are their mean, and its place, neighbours and axis are those of one of them. Only the defect's own atoms, those with the most spin and the most strongly coupled are given, and none that lies nearly as close to the defect's image in the next cell. The values are for one frozen structure, whose spin can be gathered on fewer atoms than ESR finds. A real centre that hops or tunnels between like distortions shows their average, and one on another of the host's sites may differ.", "approximate_point_group": "C3v", "shells": [{"nucleus": "¹⁴N", "count": 1, "role": "the defect's own", "place_Å": "-0.49 0.49 -0.49", "from_the_nearest_atom_with_the_most_spin_Å": 2.74, "neighbours": "3 C at 1.47 Å", "spin_on_each_atom": {"HSE06": 0.009, "DD-PBE0": 0.01, "r²SCAN": 0.009, "PBEsol": 0.012}, "spin_in_its_sphere_in_HSE06": {"s": -0.002}, "isotropic_a_MHz": {"HSE06": -2.74, "DD-PBE0": -2.49, "r²SCAN": -2.46, "PBEsol": -2.04}, "core's_part_of_a_in_HSE06_MHz": -0.05, "axial_b_MHz": {"HSE06": 0.11, "DD-PBE0": 0.11, "r²SCAN": 0.12, "PBEsol": 0.1}, "principal_values_in_HSE06_MHz": [-2.85, -2.85, -2.52], "axis_of_b_in_HSE06": "0.58 -0.58 0.58", "quadrupole_coupling_eQVzz/h_MHz": {"HSE06": -7.32, "DD-PBE0": -7.27, "r²SCAN": -7.33, "PBEsol": -6.91}, "η_in_HSE06": 0.0}, {"nucleus": "¹³C", "count": 3, "role": "the one with the most spin in HSE06", "place_Å": "1.44 -1.44 -0.43", "neighbours": "3 C at 1.49 to 1.50 Å", "spin_on_each_atom": {"HSE06": 0.522, "DD-PBE0": 0.514, "r²SCAN": 0.52, "PBEsol": 0.485}, "spin_in_its_sphere_in_HSE06": {"s": 0.047, "p": 0.306}, "isotropic_a_MHz": {"HSE06": 137, "DD-PBE0": 131, "r²SCAN": 149, "PBEsol": 115}, "core's_part_of_a_in_HSE06_MHz": -30.8, "axial_b_MHz": {"HSE06": 27.8, "DD-PBE0": 27.4, "r²SCAN": 28.6, "PBEsol": 25.4}, "principal_values_in_HSE06_MHz": [193, 109, 109], "axis_of_b_in_HSE06": "-0.57 0.57 0.60"}, {"nucleus": "¹³C", "count": 6, "place_Å": "1.38 -3.16 -2.18", "from_the_nearest_atom_with_the_most_spin_Å": 2.45, "neighbours": "4 C at 1.54 to 1.56 Å", "spin_on_each_atom": {"HSE06": 0.029, "DD-PBE0": 0.03, "r²SCAN": 0.031, "PBEsol": 0.03}, "spin_in_its_sphere_in_HSE06": {"s": 0.004, "p": 0.018}, "isotropic_a_MHz": {"HSE06": 14.7, "DD-PBE0": 14.5, "r²SCAN": 16.1, "PBEsol": 14.2}, "core's_part_of_a_in_HSE06_MHz": -1.71, "axial_b_MHz": {"HSE06": 1.91, "DD-PBE0": 1.91, "r²SCAN": 2.01, "PBEsol": 1.89}, "principal_values_in_HSE06_MHz": [18.5, 12.8, 12.7], "axis_of_b_in_HSE06": "-0.53 0.59 0.61"}, {"nucleus": "¹³C", "count": 3, "place_Å": "3.17 -3.17 -0.39", "from_the_nearest_atom_with_the_most_spin_Å": 2.44, "neighbours": "4 C at 1.53 to 1.55 Å", "spin_on_each_atom": {"HSE06": 0.027, "DD-PBE0": 0.027, "r²SCAN": 0.028, "PBEsol": 0.028}, "spin_in_its_sphere_in_HSE06": {"s": 0.004, "p": 0.017}, "isotropic_a_MHz": {"HSE06": 13.7, "DD-PBE0": 13.6, "r²SCAN": 15.0, "PBEsol": 13.5}, "core's_part_of_a_in_HSE06_MHz": -1.6, "axial_b_MHz": {"HSE06": 1.78, "DD-PBE0": 1.79, "r²SCAN": 1.86, "PBEsol": 1.78}, "principal_values_in_HSE06_MHz": [17.2, 12.0, 11.8], "axis_of_b_in_HSE06": "-0.59 0.59 0.55"}, {"nucleus": "¹³C", "count": 3, "place_Å": "2.27 -2.27 0.49", "from_the_nearest_atom_with_the_most_spin_Å": 1.49, "neighbours": "4 C at 1.49 to 1.55 Å", "spin_on_each_atom": {"HSE06": -0.007, "DD-PBE0": -0.006, "r²SCAN": -0.009, "PBEsol": 0.0}, "spin_in_its_sphere_in_HSE06": {"s": -0.003, "p": -0.013}, "isotropic_a_MHz": {"HSE06": -10.2, "DD-PBE0": -9.35, "r²SCAN": -10.6, "PBEsol": -7.55}, "core's_part_of_a_in_HSE06_MHz": 1.26, "axial_b_MHz": {"HSE06": 0.64, "DD-PBE0": 0.66, "r²SCAN": 0.67, "PBEsol": 0.69}, "principal_values_in_HSE06_MHz": [-10.9, -10.7, -8.88], "axis_of_b_in_HSE06": "0.70 -0.70 0.12"}, {"nucleus": "¹³C", "count": 6, "place_Å": "0.50 1.27 2.26", "from_the_nearest_atom_with_the_most_spin_Å": 1.5, "neighbours": "4 C at 1.50 to 1.56 Å", "spin_on_each_atom": {"HSE06": 0.003, "DD-PBE0": 0.004, "r²SCAN": 0.001, "PBEsol": 0.009}, "spin_in_its_sphere_in_HSE06": {"s": -0.002, "p": -0.008}, "isotropic_a_MHz": {"HSE06": -7.05, "DD-PBE0": -6.42, "r²SCAN": -7.15, "PBEsol": -5.1}, "core's_part_of_a_in_HSE06_MHz": 0.75, "axial_b_MHz": {"HSE06": 1.03, "DD-PBE0": 1.05, "r²SCAN": 1.06, "PBEsol": 1.06}, "principal_values_in_HSE06_MHz": [-8.26, -7.9, -4.99], "axis_of_b_in_HSE06": "-0.46 0.66 0.60"}], "zero_field_splitting": {"about": "It's for H = D(Sz² − S(S+1)/3) + E(Sx² − Sy²), and has only the electrons' magnetic dipole interaction, in one spin-polarised determinant. That leaves out spin–orbit coupling, which matters beside heavier atoms, or where two spins share one atom or a diatomic. It isn't corrected for spin contamination, which can change it by tens of per cent. A D or an E under about 150 MHz can be wholly the supercell's, and where E is near D/3, D's sign means little. Unless symmetry makes it zero, a small E beside a large D is rough, and is given only as a bound. It missed its check against 8 measured centres in diamond, SiC and h-BN: HSE06's median error in D's size was 42%, with 6 too large, and PBEsol's was 23%.", "D_MHz": {"HSE06": 3401, "DD-PBE0": 3317, "r²SCAN": 3289, "PBEsol": 3137}, "size_of_E_MHz": {"HSE06": 0, "DD-PBE0": 0, "r²SCAN": 0, "PBEsol": 0}, "axis_in_HSE06": "-0.58 0.58 -0.58"}, "agreement_between_methods": {"about": "Each is against HSE06. The overlap is 1 − Σ|s − s′|/Σ(|s| + |s′|) over all atoms, and is 1 where their spins are the same. The counts and the mean are over the shells above that have a principal value of 5 MHz or more in HSE06, and the mean is of the changes' sizes, in the principal value whose axis lies nearest to that of HSE06's largest.", "DD-PBE0": {"overlap_of_the_atoms'_spins": 0.99, "shells_with_the_same_sign_of_a": "5 of 5", "same_strongest_shell": true, "mean_change_in_the_largest_principal_value_percent": 4}, "r²SCAN": {"overlap_of_the_atoms'_spins": 0.98, "shells_with_the_same_sign_of_a": "5 of 5", "same_strongest_shell": true, "mean_change_in_the_largest_principal_value_percent": 6}, "PBEsol": {"overlap_of_the_atoms'_spins": 0.95, "shells_with_the_same_sign_of_a": "5 of 5", "same_strongest_shell": true, "mean_change_in_the_largest_principal_value_percent": 12}}, "host_crystal": {"space_group": "Fd-3m", "primitive_cell_Å": ["0.0000 1.7799 -1.7799", "-1.7799 -1.7799 0.0000", "0.0000 1.7799 1.7799"], "supercell_matrix": [[-3, 0, 3], [-3, 0, -3], [-3, -6, -3]], "nearest_image_Å": 10.7}, "run_times": ["a rough start in PBEsol or PBEsol+U, an HSE06 relaxation, and the couplings in HSE06 and then in the three other methods, in VASP (215 atoms): 1,629 s on 16 vCPUs (AMD EPYC)."]}